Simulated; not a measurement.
{"formula": "AlVO4", "space_group": "I-4", "property": "lattice thermal conductivity", "of": {"temperature_K": 600}, "method": {"name": "the phonons' Boltzmann equation by relaxation times, with three-phonon and isotope scattering, and wave-like tunnelling between branches, on forces from r²SCAN", "program": "The DFT code and phono3py 4.13, with our own scripts for the force constants", "known_error": "In our tests near 300 K, some in PBEsol, crystals that were too anharmonic for this method or had imaginary modes came out at 0.3 to 4 times the measured value."}, "notes": ["The crystal is taken as perfectly ordered, and any mixing of its elements on one kind of site, as in a solid solution, would usually lower the conductivity, and greatly if their masses differ widely.", "Wavevectors q are in the reciprocal axes of the conventional cell.", "The remaining notes are on the crystal's structure and ground state.", "In our tests on thirteen oxides of pentavalent V, the gap in r²SCAN was from 13% narrower than the measured one to 30% wider, and more often wider."], "caution": "Some of these results are doubtful; see the notes after them.", "structure": {"cell": {"a": 5.547, "c": 7.937}, "sites": [["Al", "2a", 0, 0, 0], ["V", "2c", 0, 0.5, 0.25], ["O", "8g", 0.0439, 0.2536, 0.1267]], "relaxed_in": "r²SCAN", "starting_structure": "a calculated one from the Alexandria database"}, "values": {"conductivity_W_per_m_K": null}, "ground_state": {"method": "r²SCAN", "program": "dft", "energy_above_hull_meV_per_atom": 40, "magnetic_order": "none"}, "notes_on_the_results": {"notes": ["The conductivity isn't settled, since the fitted force constants give imaginary phonons, among them one of 13i cm⁻¹ at the zone-boundary point q = (0, 0, 1) (in the Brillouin zone of I-4), with 72% of its kinetic energy on O and 18% on V, so the crystal may be unstable at 0 K in this method, though the error from the fit or the k-points can be as large in a soft mode.", "With the imaginary modes simply left out, phono3py gives 2.5 W/(m K) at 600 K, as a mean over directions, with principal values from 2.3 to 3.0. That is by relaxation times and tunnelling, and without four-phonon scattering. It may be far off, and counts as no value. In our test in DFT, five real crystals with modes of up to 110i cm⁻¹ came out at 0.3 to 1.9 times their measured conductivities.", "In its harmonic spectrum, by frozen waves, a mode at Γ or on the zone's boundary is too soft, beside the calculation's noise, to be sure of its frequency or that it's real.", "The remaining notes are on the crystal's structure and ground state.", "The crystal lies 40 meV per atom above another structure of this formula, one from the Materials Project in space group P-1."]}, "run_times": {"this_property": ["Drawing of randomly displaced supercells: 2 s on 4 vCPUs (AMD EPYC).", "r²SCAN single point, 248 runs: from 8 s (18 atoms, 9 k-points) to 30 s (30 atoms, 9 k-points) on 4 vCPUs (Intel Xeon), summing to 71 min.", "r²SCAN DFPT permittivity and Born charges with their ground state (6 atoms, 4×4×4 k-mesh, further k-points of its own for the field's response): 13 s on 4 vCPUs (Intel Xeon).", "phono3py, harmonic phonons, after a fit of force constants to given forces (6 atoms, 2,178 q-points): 30 s on 16 vCPUs (AMD EPYC).", "phono3py, phonon Boltzmann transport by relaxation times with three-phonon scattering, after a fit of force constants to given forces (6 atoms, 2,178 q-points): 3.6 min on 16 vCPUs (AMD EPYC).", "Together these used 5.9 vCPU-hours."]}}